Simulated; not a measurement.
{"formula": "Cu2ZnSnS4", "space_group": "I-42m", "property": "orbital make-up of the electronic states", "method": {"name": "r²SCAN, with Löwdin's projections of the states", "program": "our DFT code", "known_error": "In our tests on 61 crystals, our DFT code and VASP agreed within 0.05 eV on a centre and 1 point on a share nine times in ten, but another choice of orbitals often changes a share by 10 to 60% of itself, and typically moves a centre by 0.1 eV, or by 0.3 for an early metal's d and 0.7 for a metal's p."}, "notes": ["Our DFT code projects the states on free atoms' orbitals, made orthogonal by Löwdin's method, and our own script averages over energy, so counts and shares are approximate.", "A shell's centre is the mean energy of the middle 80% of its filled states, over all its element's atoms, and its marks are the means around their 10% and 90% points. Its count includes its share of the bonds, so a formally empty shell has one too.", "In our tests against measurement (in arXiv:1505.05245 and arXiv:2007.11150), r²SCAN put the d states of Zn and Cd 1.6 to 3.2 eV too high.", "Energies are from the valence-band top, and states are counted down to −12 eV, or −17 for Zn 3d, Sn 5s, Sn 5p and S 3p. A shell may have gaps between its marks, so its centre is a mean and needn't be a level. Weight in a distant band can pull a mark far out, and the centre too.", "The shares of the highest filled and the lowest empty state are means over any states that are degenerate with them. Those within 0.3 eV can differ, since a flatter band nearby can outweigh that state.", "The rest of the states lies in shells that aren't named, such as most elements' outer s, or in no orbital, as between the atoms. At the lowest empty state it is so large that the named shells are a poor description. Most metals' empty p shells aren't projected on, so their neighbours' counts and shares take in part of that weight.", "These states are calculated without spin–orbit coupling, which would split Sn 5p.", "The remaining notes are on the crystal's structure and ground state.", "The ground state's two gaps alone don't show whether spin–orbit coupling has inverted the bands.", "r²SCAN puts Cu's and Ag's filled d levels too high, so such a compound's gap is typically 0.6 to 1.1 eV too narrow, and can close."], "structure": {"cell": {"a": 5.404, "c": 10.857}, "sites": [["Cu", "4d", 0, 0.5, 0.25], ["Zn", "2a", 0, 0, 0], ["Sn", "2b", 0, 0, 0.5], ["S", "8i", 0.2425, 0.2425, 0.1328]], "relaxed_in": "r²SCAN", "starting_structure": "a calculated one from the Materials Project"}, "values": {"filled_shells": {"Cu 3d": {"electrons_per_atom": 9.7, "centre_eV": -1.9, "lower_mark_eV": -4.0, "upper_mark_eV": -0.8}, "Zn 3d": {"electrons_per_atom": 10.0, "centre_eV": -7.43, "lower_mark_eV": -7.7, "upper_mark_eV": -6.6}, "Sn 5s": {"electrons_per_atom": 1.2, "centre_eV": -9.25, "lower_mark_eV": -14.8, "upper_mark_eV": -4.5}, "Sn 5p": {"electrons_per_atom": 2.0, "centre_eV": null, "lower_mark_eV": null, "upper_mark_eV": -2.3}, "S 3p": {"electrons_per_atom": 4.9, "centre_eV": -4.22, "lower_mark_eV": -6.7, "upper_mark_eV": -1.2}}, "shares_within_0.3_eV_of_the_valence_band_top_percent": {"Cu 3d": 50, "S 3p": 45, "Zn 3d": 1, "Sn 5p": 1, "the rest": 3}, "shares_within_0.3_eV_of_the_conduction_band_bottom_percent": {"S 3p": 35, "Sn 5s": 21, "Cu 3d": 8, "the rest": 35}, "shares_of_the_highest_filled_state_percent": {"S 3p": 49, "Cu 3d": 49, "Zn 3d": 1, "the rest": 1}, "shares_of_the_lowest_empty_state_percent": {"S 3p": 26, "Sn 5s": 24, "Cu 3d": 4, "the rest": 46}}, "ground_state": {"method": "r²SCAN", "program": "our DFT code", "energy_above_hull_meV_per_atom": 5, "magnetic_order": "none"}, "notes_on_the_results": {"notes": ["Part of Sn 5p lies far down, among the s bands, which pull its lower mark down to −14.1 eV, and can pull its centre too, which comes out at −6.82 eV, so neither is given as a value."]}, "run_times": {"this_property": ["Our DFT code, r²SCAN single point with density of states (8 atoms, 6×6×6 k-mesh, 12×12×12 k-mesh for the density of states): 17 s on 16 vCPUs (AMD EPYC)."]}}